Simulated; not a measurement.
{"formula": "Au5AlSn4", "space_group": "P-1", "property": "Mössbauer parameters", "of": {"nucleus": "119Sn"}, "method": {"name": "r²SCAN", "program": "dft", "known_error": "In our tests its isomer shifts missed 27 measured ones by 0.12 mm/s on average, and its splittings were typically a quarter off, and too large for tin(II)."}, "notes": ["The parameters are for atoms at rest. Velocities are for the γ ray of 23.87 keV. The splitting has the sign of eQVzz, for the excited level's tabulated quadrupole moment Q of −132 mb (Stone, IAEA, INDC(NDS)-0833, 2021). A site's number counts its element's sites in the structure's order.", "The isomer shift is against CaSnO₃ or SnO₂, from the density at the nucleus by a straight line that is fitted to the measured shifts of 27 sites. How well it ranks similar crystals hasn't been tested.", "Spin–orbit coupling is left out, which can move the gradients at and beside Au and Sn. In our tests it moved some heavy elements' by next to nothing, and Bi's in Bi₂Se₃ by over half.", "Where the asymmetry is near 1, the signs and Vzz's axis say little."], "caution": "The crystal's structure or ground state is in some doubt; see the notes after the results.", "structure": {"cell": {"a": 5.55, "b": 6.196, "c": 7.122, "alpha": 86.33, "beta": 113.71, "gamma": 105.35}, "sites": [["Au", "1a", 0, 0, 0], ["Au", "2i", 0.1767, 0.8557, 0.6093], ["Au", "2i", 0.393, 0.6566, 0.1958], ["Al", "1d", 0.5, 0, 0], ["Sn", "2i", 0.1308, 0.4259, 0.7979], ["Sn", "2i", 0.3488, 0.2313, 0.3715]], "relaxed_in": "r²SCAN", "starting_structure": "a calculated one from the Alexandria database"}, "values": {"sites": {"Sn1": {"isomer_shift_mm_per_s": 2.56, "quadrupole_splitting_mm_per_s": 0.58, "Vzz_1e21_V_per_m2": -6.64, "asymmetry": 0.54, "Vzz_axis": "towards a neighbouring Au"}, "Sn2": {"isomer_shift_mm_per_s": 2.34, "quadrupole_splitting_mm_per_s": 0.56, "Vzz_1e21_V_per_m2": 5.85, "asymmetry": 1.0}}, "mean_isomer_shift_mm_per_s": 2.45}, "ground_state": {"method": "r²SCAN", "program": "dft", "energy_above_hull_meV_per_atom": 76, "magnetic_order": "none"}, "notes_on_the_results": {"notes": ["At Sn2 the asymmetry is so near 1 that the quadrupole splitting and Vzz have no sign.", "By Löwdin's projections, Sn1's valence shell holds 1.73 s and 2.48 p electrons, of which the p orbital along the axis of Vzz holds 0.87 electrons, and the two across it 0.81 each on average; Sn2's valence shell holds 1.68 s and 2.64 p electrons, of which the p orbital along the axis of Vzz holds 0.82 electrons, and the two across it 0.91 each on average. These counts move charge from anions to cations, so they compare only between sites with like neighbours, and to about 0.03 electron. In our tests an imbalance of under 0.2 electron followed the gradient poorly. In a few test crystals an s electron was worth about +3.6 mm/s of shift, and a p electron −0.4.", "The remaining notes are on the crystal's structure and ground state.", "The crystal's relaxation moved far from the starting structure."]}, "run_times": {"this_property": ["r²SCAN single point with electric field gradients, 2 runs (10 atoms): 33 s (972 k-points) and 63 s (2,100 k-points) on 16 vCPUs (AMD EPYC).", "r²SCAN single point (10 atoms, 480 k-points): 29 s on 16 vCPUs (AMD EPYC).", "Together these used 33 vCPU-minutes."]}}